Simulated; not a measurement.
{"formula": "BaZnGa6", "space_group": "P4/mmm", "property": "electron–phonon coupling and superconductivity", "method": {"name": "Harmonic phonons and their coupling to the electrons by linear response in r²SCAN, without spin–orbit coupling, and then the isotropic Eliashberg equations, with an assumed μ* of 0.13, the conventional value (arXiv:cond-mat/9604124), which we take at the phonons' root mean square energy", "program": "dft", "known_error": "In our tests on 39 superconductors it gave 0.3 to 5.5 times the measured transition temperature, and typically 1.3 times, on 20 its λ was typically 1.5 times the value inferred from experiment, and a few metals that hardly superconduct, or don't, got transitions of up to 12 K."}, "notes": ["The mesh of phonons stands for a supercell 12 Å wide. The electrons' smearing of 0.4 eV, with which the phonons were calculated, can hide a weak charge-density wave. For the sums over the Fermi surface, the phonons and their coupling were interpolated onto a much denser mesh.", "Our own script gets the gap at 0 K, which is Δ and not 2Δ, from the isotropic transition by Mitrović's fit, the coherence length from that gap, and the penetration depth from λ and the plasma energy, as means over directions for a crystal without defects."], "caution": "Some of these results are doubtful; see the notes after them.", "structure": {"cell": {"a": 4.592, "c": 7.808}, "sites": [["Ba", "1a", 0, 0, 0], ["Zn", "1b", 0, 0, 0.5], ["Ga", "2h", 0.5, 0.5, 0.165], ["Ga", "4i", 0, 0.5, 0.3321]], "relaxed_in": "r²SCAN", "starting_structure": "a calculated one from the Alexandria database"}, "values": {"electron_phonon_coupling_lambda": 0.47, "lambda_by_the_element_that_moves": {"Ba": 0.06, "Zn": 0.06, "Ga": 0.36}, "three_lowest_branches_share_of_lambda_percent": 24, "most_strongly_coupled_share_of_the_zone_that_gives_half_of_lambda_percent": 31, "superconducting_temperature_K": 0.6, "superconducting_temperature_at_other_mu_star_K": {"0.10": 1.1, "0.16": 0.28}, "superconducting_temperature_anisotropic_K": 0.63, "superconducting_temperature_by_mcmillans_formula_K": 0.71, "superconducting_temperature_by_allen_and_dynes_formula_K": 0.73, "superconducting_gap_meV": 0.091, "london_penetration_depth_nm": 45, "coherence_length_nm": 1500, "sommerfeld_coefficient_with_phonon_enhancement_mJ_per_K2_per_mol_of_formula_units": 6.7, "states_of_both_spins_at_fermi_level_per_eV_per_atom": 0.24, "plasma_energy_eV": 5.3, "root_mean_square_fermi_speed_1e6_m_per_s": 0.96, "coupling_weighted_logarithmic_mean_phonon_energy_meV": 11, "coupling_weighted_root_mean_square_phonon_energy_meV": 14, "lambda_times_mean_square_phonon_energy_meV2": 96, "phonon_energy_below_which_half_of_lambda_lies_meV": 11, "highest_phonon_energy_meV": 27}, "ground_state": {"method": "r²SCAN", "program": "dft", "energy_above_hull_meV_per_atom": 0, "magnetic_order": "none"}, "notes_on_the_results": {"notes": ["The anisotropic transition temperature is from equations that let the gap vary over the Fermi surface, and follow the density of states away from the Fermi level. At a quarter of that temperature, the middle 90% of the states at the Fermi level have gaps of 0.072 to 0.112 meV, a spread of 43% of their mean. With a transition under 1 K, that spread is unsure, and isn't among the values.", "With an eighth of the points on the mesh for the Fermi surface, λ comes out within 1%, and the transition within 0.1 K. The full mesh's density of states is within 3% of the converged one. The phonons' own mesh wasn't refined. At q = (0, 0, 0.5), q = (0.5, 0, 0.5) and q = (0.5, 0.5, 0.5) in the reciprocal axes of the cell that is given, where a distortion would double the primitive cell, the phonons are merely interpolated, so an instability there could be missed."]}, "run_times": {"this_property": ["r²SCAN single point, 2 runs (8 atoms): 7 s (75 k-points) and 18 s (512 k-points) on 4 vCPUs.", "r²SCAN relaxation (8 atoms, 216 k-points, 5 steps): 26 s on 4 vCPUs (Intel Xeon).", "r²SCAN DFPT electron–phonon coupling with its ground state, Boltzmann resistivity and Eliashberg equations (8 atoms, 216 k-points, 8-point q-mesh, 4,096-point fine k- and q-mesh): 41 min on 60 vCPUs (Intel Xeon).", "Together these used 41 vCPU-hours."]}}